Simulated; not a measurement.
{"formula": "RaLa3Ni2O8", "space_group": "Amm2", "property": "electric field gradients and quadrupole couplings", "method": {"name": "r²SCAN+U (U = 2.4 eV on Ni)", "program": "our DFT code", "known_error": "In our tests on 74 crystals, none a known magnet or with a U, 83 quadrupole couplings lay typically 10% from the measured ones, but small ones can be far off, and in four salts with nearly degenerate d orbitals Fe's Mössbauer splittings were mostly 1.6 to 3 times too large."}, "notes": ["The gradients are for atoms at rest. Vzz is the tensor's principal value of largest size. A coupling is the size of eQVzz/h, for the isotope's tabulated quadrupole moment Q (Stone, IAEA, INDC(NDS)-0833, 2021). A site's number counts its element's sites in the structure's order.", "We haven't compared a gradient at Ra with measurement, so the known error doesn't cover it.", "The gradients are those of the magnetic state, whose order, uneven filling of the orbitals or slight distortion can give a site a gradient or an asymmetry that the structure's symmetry forbids. Where it makes a site's atoms differ, the largest is given. An NQR line leaves out the hyperfine field of that order, which would split it.", "The values leave out spin–orbit coupling.", "The remaining notes are on the crystal's structure and ground state.", "Nearly all the compounds of Ra from which the hull is built are copies of like elements' compounds, so a missing competing phase is likelier than usual.", "In our tests on oxides of divalent Mn or Ni, the gap in r²SCAN with a U was mostly too narrow, by up to 1.8 eV.", "r²SCAN+U can choose the wrong magnetic order, or give one to a crystal that really has none."], "caution": "Some of these results are doubtful; see the notes after them.", "structure": {"cell": {"a": 5.515, "b": 5.469, "c": 12.919}, "sites": [["Ra", "2a", 0, 0, 0], ["La", "2a", 0, 0, 0.2812], ["La", "2b", 0.5, 0, 0.5089], ["La", "2b", 0.5, 0, 0.7848], ["Ni", "2a", 0, 0, 0.6442], ["Ni", "2b", 0.5, 0, 0.1431], ["O", "2a", 0, 0, 0.4686], ["O", "2a", 0, 0, 0.7995], ["O", "2b", 0.5, 0, 0.3283], ["O", "2b", 0.5, 0, 0.9709], ["O", "8f", 0.2642, 0.2517, 0.1531]], "relaxed_in": "r²SCAN+U (U = 2.4 eV on Ni)", "starting_structure": "a guess, made by putting other elements into another crystal's structure, with its cell estimated from like compounds, by learned potentials and a fit to DFT's volumes"}, "values": {"sites": {"Ra": {"Vzz_1e21_V_per_m2": -0.65, "asymmetry": 0.49}, "La1": {"Vzz_1e21_V_per_m2": -9.62, "asymmetry": 0.34, "Vzz_axis": "along c (towards a neighbouring O)", "isotope": "139La", "quadrupole_coupling_size_MHz": 47.9, "highest_NQR_line_MHz": 10.1}, "La2": {"Vzz_1e21_V_per_m2": -18.4, "asymmetry": 0.14, "Vzz_axis": "along c (towards a neighbouring O)", "isotope": "139La", "quadrupole_coupling_size_MHz": 91.6, "highest_NQR_line_MHz": 19.6}, "La3": {"Vzz_1e21_V_per_m2": -15.8, "asymmetry": 0.03, "Vzz_axis": "along c (towards a neighbouring O)", "isotope": "139La", "quadrupole_coupling_size_MHz": 78.7, "highest_NQR_line_MHz": 16.9}, "Ni1": {"Vzz_1e21_V_per_m2": 0.46, "asymmetry": 0.62, "isotope": "61Ni", "quadrupole_coupling_size_MHz": 1.79, "highest_NQR_line_MHz": 0.954}, "Ni2": {"Vzz_1e21_V_per_m2": 3.08, "asymmetry": 0.26, "isotope": "61Ni", "quadrupole_coupling_size_MHz": 12.0, "highest_NQR_line_MHz": 6.09}, "O1": {"Vzz_1e21_V_per_m2": -4.06, "asymmetry": 0.4, "isotope": "17O", "quadrupole_coupling_size_MHz": 2.51, "highest_NQR_line_MHz": 0.731}, "O2": {"Vzz_1e21_V_per_m2": 1.93, "asymmetry": 0.22, "isotope": "17O", "quadrupole_coupling_size_MHz": 1.19, "highest_NQR_line_MHz": 0.354}, "O3": {"Vzz_1e21_V_per_m2": -1.29, "asymmetry": 0.46, "isotope": "17O", "quadrupole_coupling_size_MHz": 0.798, "highest_NQR_line_MHz": 0.23}, "O4": {"Vzz_1e21_V_per_m2": -3.56, "asymmetry": 0.28, "isotope": "17O", "quadrupole_coupling_size_MHz": 2.21, "highest_NQR_line_MHz": 0.652}, "O5": {"Vzz_1e21_V_per_m2": 9.36, "asymmetry": 0.25, "isotope": "17O", "quadrupole_coupling_size_MHz": 5.8, "highest_NQR_line_MHz": 1.72}}}, "ground_state": {"method": "r²SCAN+U", "program": "our DFT code", "energy_above_hull_meV_per_atom": 36, "magnetic_order": "ferromagnetic", "kind_of_order_is_decided_in_this_method": false}, "notes_on_the_results": {"notes": ["The gradient at Ni1 and Ni2 is less sure than the known error says. In our repeats of gradients over 0.3 × 10²¹ V/m² that passed our other checks, our DFT code's and VASP's sizes differed by over a quarter at 17 of 48 sites of Ni and 12 of 44 of Ir, against 4% of all others.", "The remaining notes are on the crystal's structure and ground state.", "The magnetic order is undecided, since the lowest states are too close to rank with confidence.", "The electrons with a U may settle in several states, and this is the lowest that a search found in this cell."]}, "run_times": {"this_property": ["Our DFT code, r²SCAN+U single point with electric field gradients (14 atoms, 200 k-points, spin-polarised): 40 s on 16 vCPUs (Intel Xeon)."]}}